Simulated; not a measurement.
{"formula": "La3Mg4Rh4", "space_group": "Immm", "property": "optical response and colour of a metal", "method": {"name": "r²SCAN", "program": "dft", "known_error": "In our tests on 21 metals, its reflectance near 633 nm missed the measured one by 4 percentage points in the median, but by 19 to 28 in copper, TiN and AuAl₂, and in an earlier test by 38 in VN."}, "notes": ["The spectrum is that of independent particles, without local fields or spin–orbit coupling. The free electrons' damping isn't calculated, but taken as 0.1 eV. The transitions between bands are smeared by 0.1 eV, and their lifetimes, which would smooth peaks and dips, are left out.", "A reflectance is a flat surface's at normal incidence, and the colour is that of its mirror reflection in daylight. They and ε are means over polarisations. The film is free-standing and has that mean ε, and the sunlight is AM1.5G. The sphere is far smaller than the wavelength, and a value for a range is a mean over photon energy.", "r²SCAN misplaces the f levels of La, so the transitions from or to them are unreliable.", "The lowest plasmon is taken as the first energy at which ε₁ rises through zero with an ε₂ under 2, or under 5 if that zero is sharp. The strongest peak of energy loss can lie far higher. Over 8 eV ε₁ often grazes zero, so the plasmon can be many eV wide, and another zero could have counted. Its energy hasn't been tested against measurement."], "structure": {"cell": {"a": 4.04, "b": 8.011, "c": 14.675}, "sites": [["La", "2a", 0, 0, 0], ["La", "4j", 0.5, 0, 0.3852], ["Mg", "8l", 0, 0.3128, 0.324], ["Rh", "4h", 0, 0.199, 0.5], ["Rh", "4i", 0, 0, 0.2386]], "relaxed_in": "r²SCAN", "starting_structure": "a calculated one from the Alexandria database"}, "values": {"unscreened_plasma_energy_of_free_electrons_eV": 3.37, "least_unscreened_plasma_energy_over_polarisations_eV": 2.76, "polarisation_of_plasmon_and_onset": "along a", "lowest_plasmon_eV": 11.59, "interband_onset_eV": null, "reflectance_percent": {"450 nm": 56, "550 nm": 59, "633 nm": 61, "650 nm": 60}, "permittivity_at_633_nm": {"ε1": -4.2, "ε2": 26}, "interband_ε2": {"0.5 eV": 66, "0.75 eV": 47, "1 eV": 34, "1.25 eV": 31, "1.5 eV": 26, "2 eV": 25, "3 eV": 13, "5 eV": 5.6}, "plasmonic_quality_−ε1/ε2_at_633_nm": 0.16, "colour_CIELAB": {"L*": 81, "a*": 1, "b*": 3, "C*": 3}, "sunlight_absorbed_by_an_opaque_piece_percent": 40, "daylight_through_a_10_nm_film_percent": 21, "width_of_hyperbolic_range_eV": 0.0, "absorption_of_a_small_sphere_in_water_um2_per_um3": {"400 to 700 nm": 16, "700 to 1350 nm": 4.9}, "mean_interband_ε2_from_800_to_2500_nm": 39}, "ground_state": {"method": "r²SCAN", "program": "dft", "energy_above_hull_meV_per_atom": 43, "magnetic_order": "none"}, "notes_on_the_results": {"notes": ["The free electrons' plasma energy is 3.37 eV (3.7 along a, 3.6 along b and 2.8 along c). The plasmon is given for light polarised along a, where the crystal conducts best. That polarisation's ε₁ first rises through zero at 1.13 eV, but with an ε₂ of 30 that is too damped to count as a plasmon. The lowest zero that is sharp, or has little loss, is the plasmon at 11.59 eV.", "For light polarised along a, the ε₂ of the transitions between bands is already over 1 at 0.3 eV, the lowest energy that is looked at, so no onset is given. A clear window, in which it stays under 1 just above the plasmon, is looked for only where the plasmon lies under 5 eV.", "At 633 nm, depending on the polarisation, it reflects 64% along a, 61% along b and 59% along c, a contrast of 4 points by the unrounded values.", "The absorption of a small sphere of it in water has no strong, clear peak between 0.5 and 5 eV, but rises to 95 μm² per μm³ by 5 eV. The sphere's plasmon needs ε₁ near −3.5 and a small ε₂.", "From 0.33 eV to 1.88 eV, ε₁ is negative for one polarisation and positive for another. But to count as hyperbolic it has to be larger in size than ε₂ in both, and no such range is 0.05 eV wide. Within that stretch it comes nearest at 0.47 eV, where ε is −29 + 68i along a, −19 + 91i along b and 13 + 69i along c."]}, "run_times": {"this_property": ["r²SCAN single point with independent-particle optics (11 atoms, 288 k-points, 144-point k-mesh for the optics, 196 bands, k·p interpolation between the k-points): 3.0 min on 4 vCPUs (AMD EPYC)."]}}